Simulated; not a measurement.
{"formula": "Tl2CuCl3F", "space_group": "Immm", "property": "magnetic ground state among collinear orders", "method": {"name": "r²SCAN+U (U = 3 eV on Cu)", "program": "dft", "known_error": "It can choose the wrong order, or give one to a crystal that really has none, and on three antiferromagnets of divalent Cu in our tests, r²SCAN with a U made the strongest coupling 1.3 to 1.9 times the measured one. Its competing phases and elements may have used any of our builds. Put on one zero, their energies agreed within 0.13 meV per atom in nine of ten, but about one magnetic run in fifty ended in another state."}, "notes": ["The moments are spins alone, and a site's is that within a sphere whose radius is about 0.4 of its atom's shortest bond.", "A label such as Cl2 counts that element's sites, in the structure's order.", "The values with spin–orbit coupling rest on a further run, with no atom moved and the spins started along c. All the others leave it out.", "In our tests on five chlorides and bromides, the gap in r²SCAN with a U was up to 1.5 eV too narrow. We have tested no fluoride, whose gap may be several eV too narrow.", "Where Cu is beyond divalent, the gap and the moments can be false: r²SCAN with a U gave both to LaCuO₃, whose films are paramagnetic metals (Wang et al., arXiv:2504.07369, 2025)."], "caution": "Some of these results are doubtful; see the notes after them.", "structure": {"cell": {"a": 3.887, "b": 5.379, "c": 16.135}, "sites": [["Tl", "4i", 0, 0, 0.3538], ["Cu", "2a", 0, 0, 0], ["Cl", "2d", 0.5, 0, 0.5], ["Cl", "4i", 0, 0, 0.1447], ["F", "2b", 0, 0.5, 0.5]], "relaxed_in": "r²SCAN+U (U = 3 eV on Cu)", "starting_structure": "a calculated one from the Alexandria database"}, "values": {"magnetic_order": "antiferromagnetic", "kind_of_order_is_decided_in_this_method": true, "net_moment_μB_per_formula_unit": 0.0, "site_moments_μB": {"Cu": [0.7, -0.7], "Cl2": [0.05, -0.05]}, "with_spin_orbit": {"sizes_of_spin_moments_μB": {"Cu": 0.7}}, "without_it_on_the_same_k_points": {"sizes_of_spin_moments_μB": {"Cu": 0.7}}, "list_of_orders": [{"order": "the ground state's order (spins opposed in all of the Cu–Cu pairs at 3.91 Å, all at 5.36 Å and half at 8.71 Å)", "energy_meV_per_magnetic_atom": -59}, {"order": "spins opposed in all of the Cu–Cu pairs at 3.91 Å, none at 5.36 Å and half at 8.71 Å", "energy_meV_per_magnetic_atom": -58}, {"order": "spins opposed in none of the Cu–Cu pairs at 3.91 Å, all at 5.36 Å and half at 8.71 Å", "energy_meV_per_magnetic_atom": -0.2}, {"order": "parallel spins", "energy_meV_per_magnetic_atom": 0}]}, "ground_state": {"method": "r²SCAN+U", "program": "dft", "energy_above_hull_meV_per_atom": 17}, "notes_on_the_results": {"notes": ["By their coarse meshes of k-points, the list's energies can be several meV off.", "Spins are opposed in all of the Cu–Cu pairs at 3.89 Å and in all at 5.38 Å. The spins form alternating (110) layers, 3.2 Å apart. The pairs that Cl or F bridges at over 140° are Cu–F–Cu at 3.89 Å (180°), all opposed; and Cu–Cl–Cu at 5.38 Å (180°), all opposed.", "This is the lowest state found from six collinear starts. The list's distances and energies, per Cu, are from rougher runs with fewer k-points, on the structure relaxed from parallel spins. With the two compared states relaxed and with the full k-points, this state lies 60 meV per Cu below parallel spins. The list leaves out further states, from +0.1 up.", "The electrons with a U may settle in several states, and this is the lowest that a search found in this cell."]}}